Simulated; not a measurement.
{"formula": "Er3NiGaS7", "space_group": "P6_3", "property": "magnetic ground state among collinear orders", "method": {"name": "r²SCAN", "program": "our DFT code", "known_error": "On insulators without a U in our tests, it told rightly whether a magnet has a net moment or is an antiferromagnet in 124 of 135, missed measured ordered moments by 0.4 μB on average, and gave an order to 9 of 22 that really have none. Its competing phases and elements may have used one too. Put on one zero, their energies agreed within 0.13 meV per atom in nine of ten, but about one magnetic run in fifty ended in another state."}, "notes": ["The moments are spins alone, and a site's is that within a sphere whose radius is about 0.4 of its atom's shortest bond.", "Er is calculated as trivalent, with its 4f electrons held in the core, so their moment and levels are left out. Its PAW file is pslibrary's, regenerated with an added f projector that was set by agreement with VASP."], "caution": "Some of these results are doubtful; see the notes after them.", "values": {"magnetic_order_without_4f_moments": "antiferromagnetic", "kind_of_order_is_decided_in_this_method": true, "net_moment_without_4f_moments_μB_per_formula_unit": 0.0, "site_moments_without_4f_moments_μB": {"Ni": [1.36, -1.36]}, "list_of_orders": [{"order": "spins opposed in all of the Ni–Ni pairs at 3.07 Å and 2/3 at 9.48 Å", "energy_meV_per_magnetic_atom": -33}, {"order": "the ground state's order (spins opposed in all of the Ni–Ni pairs at 3.07 Å and none at 9.48 Å)", "energy_meV_per_magnetic_atom": -33}, {"order": "spins opposed in half of the Ni–Ni pairs at 3.07 Å and 2/3 at 9.48 Å", "energy_meV_per_magnetic_atom": -17.0}, {"order": "spins opposed in half of the Ni–Ni pairs at 3.07 Å and none at 9.48 Å", "energy_meV_per_magnetic_atom": -17.0}, {"order": "parallel spins", "energy_meV_per_magnetic_atom": 0}]}, "structure": {"cell": {"a": 9.484, "c": 6.123}, "sites": [["Er", "6c", 0.1559, 0.3766, 0], ["Ni", "2a", 0, 0, 0.3358], ["Ga", "2b", "1/3", "2/3", 0.4273], ["S", "2b", "1/3", "2/3", 0.7933], ["S", "6c", 0.087, 0.567, 0.2671], ["S", "6c", 0.1027, 0.2336, 0.5962]], "relaxed_in": "r²SCAN", "starting_structure": "a calculated one from the Materials Project"}, "ground_state": {"method": "r²SCAN", "program": "our DFT code", "energy_above_hull_meV_per_atom": 14}, "notes_on_the_results": {"notes": ["By their coarse meshes of k-points, the list's energies can be several meV off.", "Spins are opposed in all of the Ni–Ni pairs at 3.06 Å. The spins form alternating (001) layers, 3.1 Å apart.", "This is the lowest state found from seven collinear starts. The list's distances and energies, per Ni, are from rougher runs with fewer k-points, on the structure relaxed from parallel spins. With the two compared states relaxed and with the full k-points, this state lies 34 meV per Ni below parallel spins. The order that is lowest in the list has no final run to set against this one, so the pattern of the opposed spins is in doubt. The list leaves out further states, from −1.3 up.", "Without a U, the gap in r²SCAN of a compound with moments on an open d shell can be several times too narrow."]}}